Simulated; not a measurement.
{"formula": "Ba2AuGe", "space_group": "Cmcm", "property": "Bader charges", "method": {"name": "r²SCAN, with Bader's analysis of the density", "program": "our DFT code", "known_error": "In our tests on over 100 crystals, our DFT code's and VASP's mean charges of an element differed by 0.01 e in the median, and by about 0.3 e at most, in perchlorates, where our DFT code's match a calculation with all the electrons."}, "notes": ["A Bader charge is not an oxidation state: in a salt it's usually smaller, and in an alloy it also counts how the atoms share the space.", "Our own script averages the atoms' charges, and gives any maximum of the density on a bond between two like atoms of a non-metal or metalloid to those atoms.", "Electrons between the atoms, as in an electride, count as an atom's unless the density has a maximum there.", "The values leave out spin–orbit coupling."], "values": {"mean_charges_e": {"Ba": 1.21, "Au": -1.31, "Ge": -1.11}, "mean_basin_volumes_Å3": {"Ba": 31.1, "Au": 43.7, "Ge": 36.9}}, "structure": {"cell": {"a": 4.944, "b": 26.1, "c": 4.425}, "sites": [["Ba", "4c", 0, 0.0643, 0.25], ["Ba", "4c", 0, 0.3145, 0.25], ["Au", "4c", 0, 0.19, 0.25], ["Ge", "4c", 0, 0.4706, 0.25]], "relaxed_in": "r²SCAN", "starting_structure": "a calculated one from the Alexandria database"}, "ground_state": {"method": "r²SCAN", "program": "our DFT code", "energy_above_hull_meV_per_atom": 53, "magnetic_order": "none"}, "run_times": {"this_property": ["Our DFT code, r²SCAN single point with Bader charges (8 atoms, 320 k-points): 36 s on 4 vCPUs (AMD EPYC)."]}}